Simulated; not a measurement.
{"formula": "BaBeH4", "space_group": "P4_2/nmc", "property": "refractive index and optical absorption", "method": {"name": "r²SCAN by independent particles, moved to HSE06's gap, without excitons, local fields, phonons or spin–orbit coupling", "program": "dft", "known_error": "In our tests on 54 crystals with direct gaps over 1.2 eV, it missed the refractive index measured below the gap by 3% on average, while Abbe numbers were about a quarter too high, and absorption near the edge was often only half the measured."}, "notes": ["Coordinates of k are in the reciprocal axes of the conventional cell.", "The remaining notes are on the crystal's structure and ground state.", "The gap in r²SCAN is typically 20 to 30% too narrow, by our tests."], "caution": "The crystal's structure or ground state is in some doubt; see the notes after the results.", "values": {"refractive_index_at_long_wavelengths": 1.84, "electronic_permittivity": 3.38, "refractive_index_at_589_nm": 1.89, "birefringence_at_long_wavelengths": 0.004, "birefringence_at_589_nm": 0.002, "abbe_number": 24, "onset_of_direct_absorption_at_1_per_μm_eV": 4.3, "onset_above_band_gap_eV": 0.19, "onset_of_direct_absorption_at_10_per_μm_eV": 4.66, "direct_absorption_at_589_nm_per_μm": 0, "efficiency_of_an_ideal_solar_cell_0.5_μm_thick_by_direct_absorption_percent": 0.0}, "structure": {"origin_choice": 2, "cell": {"a": 4.811, "c": 6.664}, "sites": [["Ba", "2a", 0.75, 0.25, 0.75], ["Be", "2b", 0.75, 0.25, 0.25], ["H", "8g", 0.25, 0.5078, 0.625]], "relaxed_in": "r²SCAN", "starting_structure": "a calculated one, made by putting other elements into a structure from the Materials Project or the Crystallography Open Database and relaxing it with the learned potential PET-OMat"}, "ground_state": {"method": "r²SCAN", "program": "dft", "energy_above_hull_meV_per_atom": 6, "magnetic_order": "none"}, "notes_on_the_results": {"notes": ["Every transition is moved up by 0.63 eV, which makes the least direct gap 4.17 eV, as in HSE06. The band gap in HSE06 is 4.11 eV, and without phonons nothing is absorbed between the two.", "The transition across r²SCAN's least direct gap, at a point near k = (0, 0, 0.37), is weak: its Kane energy 2|p|²/m is 0.55 eV, as a mean over polarisations (0.82 across c and 0.00 along c). That is summed over the 2 transitions within about 0.03 eV of the lowest. The first transition at that point whose mean Kane energy is 1 eV or more lies 0.35 eV higher.", "Some polarisation reaches 1 per μm at 4.23 eV, and at 4.33 eV all of them do, a spread of 0.10 eV. By axis, it is first reached at 4.23 eV across c and 4.33 eV along c.", "Up to 11 eV, the mean ε₂, smoothed by 0.1 eV, has a peak of 4.3 at 9.1 eV.", "The onsets share the error of HSE06's gap. In our tests on crystals other than halides to which it gave 4 to 6 eV, HSE06 missed 14 measured band gaps by 0.4 eV on average, nearly always too narrow, and 28 edges of absorption by as much, either way.", "The remaining notes are on the crystal's structure and ground state.", "The crystal lies 6 meV per atom above another structure of this formula, one built by analogy with a form of BaBeF₄, in space group Pnma."]}, "run_times": {"this_property": ["HSE06 single point with band energies (12 atoms, 32 k-points, bands at 4 k-points): 7 s on 16 vCPUs (Intel Xeon).", "r²SCAN single point with independent-particle optics (12 atoms, 96 k-points, 48-point k-mesh for the optics, 61 bands, k·p interpolation between the k-points): 33 s on 4 vCPUs (AMD EPYC).", "r²SCAN single point with independent-particle optics (12 atoms, 96 k-points, 1 k-point for the optics, 31 empty bands): 6 s on 4 vCPUs (AMD EPYC).", "Together these used 4.5 vCPU-minutes."]}}